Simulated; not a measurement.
{"formula": "SrAlSb2", "space_group": "C2/c", "property": "relaxed structure and formation energy", "method": {"name": "r²SCAN+rVV10", "program": "dft"}, "notes": ["A learned potential took the relaxation's first steps, and DFT finished it. No distortion of lower symmetry was looked for, except any that an order of spins or orbitals brings, so the crystal may be unstable against one.", "The values with spin–orbit coupling rest on a further run, with no atom moved. All the others leave it out.", "The hull is built from a list of measured and predicted phases of these elements, in the same method. Most of those were relaxed by a learned potential and then loosely by DFT, which in a few left the potential's cell as it was.", "A label such as Sr1 counts that element's sites, in the structure's order.", "The formation energy is relative to fcc Sr (ferromagnetic in r²SCAN+rVV10, unlike the real metal; the moments lower that metal by about 8 meV per Sr atom), fcc Al and rhombohedral Sb.", "Our list of phases has no other structure of this formula, so none was compared.", "Without spin–orbit coupling, a narrow gap in r²SCAN+rVV10 of a compound of Sb, Te, Hg or Tl can be too wide as well as too narrow."], "caution": "Some of these results are doubtful; see the notes after them.", "structure": {"cell": {"a": 11.101, "b": 12.896, "c": 15.369, "beta": 109.96}, "sites": [["Sr", "8f", 0.0262, 0.2067, 0.3825], ["Sr", "8f", 0.2056, 0.4613, 0.1311], ["Al", "8f", 0.0616, 0.1551, 0.6455], ["Al", "8f", 0.1752, 0.4088, 0.8338], ["Sb", "4e", 0, 0.4433, 0.25], ["Sb", "4e", 0, 0.9794, 0.25], ["Sb", "8f", 0.119, 0.2881, 0.9587], ["Sb", "8f", 0.138, 0.0269, 0.5377], ["Sb", "8f", 0.2444, 0.292, 0.7155]], "relaxed_in": "r²SCAN+rVV10", "before_relaxation": {"source": "a calculated one from the Alexandria database", "space_group": "C2/c", "cell": {"a": 11.204, "b": 12.991, "c": 15.528, "beta": 109.57}, "sites": [["Sr", "8f", 0.022, 0.2021, 0.3822], ["Sr", "8f", 0.2074, 0.4582, 0.1336], ["Al", "8f", 0.0614, 0.1542, 0.6433], ["Al", "8f", 0.1744, 0.4079, 0.8319], ["Sb", "4e", 0, 0.442, 0.25], ["Sb", "4e", 0, 0.9791, 0.25], ["Sb", "8f", 0.1193, 0.2885, 0.9588], ["Sb", "8f", 0.1389, 0.0239, 0.5368], ["Sb", "8f", 0.2446, 0.2918, 0.7128]]}}, "values": {"formation_energy_eV_per_atom": -0.616, "energy_above_hull_meV_per_atom": 102, "cohesive_energy_eV_per_atom": 3.44, "band_gap_eV": 0.61, "gap_is_direct": false, "least_direct_gap_eV": 0.72, "density_g_per_cm3": 4.6, "volume_Å3_per_atom": 32.31, "magnetic_order": "none", "formation_energy_with_spin_orbit_eV_per_atom": -0.616, "band_gap_with_spin_orbit_eV": 0.59, "least_direct_gap_with_spin_orbit_eV": 0.67, "dimensions_of_bonding": 3, "is_polar": false, "nearest_neighbours_Å": {"Al–Sb": 2.61, "Sr–Sb": 3.16}, "neighbours": {"Sr1": "7 Sb at 3.25 to 3.93 Å, 2 Sr at 3.91 and 4.13 Å and 2 Al at 3.98 and 4.00 Å", "Sr2": "6 Sb at 3.16 to 3.95 Å, 2 Al at 3.65 and 3.83 Å and 1 Sr at 4.13 Å [1 more Sb at 4.23 Å]", "Al1": "4 Sb at 2.61 to 2.71 Å and 1 Sr at 3.83 Å [1 more Sb at 3.75 Å]", "Al2": "4 Sb at 2.67 to 2.78 Å and 1 Sr at 3.65 Å", "Sb1 and Sb2": "2 Al at 2.61 to 2.71 Å (91 to 97° apart) and 4 Sr at 3.16 to 3.62 Å", "Sb3": "2 Al at 2.70 and 2.71 Å, 1 Sb at 2.92 Å and 2 Sr at 3.35 and 3.51 Å", "Sb4": "2 Al at 2.67 and 2.78 Å, 1 Sb at 2.96 Å and 3 Sr (1 at 3.25, 1 at 3.68 and 1 at 3.93 Å) [1 more Al at 3.75 Å]", "Sb5": "2 Al at 2.63 and 2.67 Å (107° apart) and 4 Sr (3 at 3.30 to 3.41 and 1 at 3.95 Å)"}, "shortest_distances_of_other_pairs_Å": {"Al–Al": 3.86}, "lowest_mixture_of_other_formulas": [{"formula": "Sr5Al2Sb6", "space_group": "Pbam", "share_of_atoms": 0.542, "formation_energy_eV_per_atom": -0.992, "structure_is_by_analogy": true}, {"formula": "AlSb", "space_group": "F-43m", "share_of_atoms": 0.333, "formation_energy_eV_per_atom": -0.238, "structure_is_from": "the Materials Project"}, {"formula": "SrSb2", "space_group": "P2_1/m", "share_of_atoms": 0.125, "formation_energy_eV_per_atom": -0.818, "structure_is_from": "the Materials Project"}], "energy_above_that_mixture_meV_per_atom": 102}, "notes_on_the_results": {"notes": ["With a gap as narrow as this crystal's, r²SCAN+rVV10 can put the wrong valley lowest, as it does in Ge.", "No moments survive from a start with parallel spins.", "The band gap is indirect, from the zone-boundary point k = (0.5, 0.5, 0) to a point near k = (0, 0.35, 0). The least direct gap lies at Γ. Here k is in the reciprocal axes of the conventional cell."], "on_the_method": {"known_error": "On compounds with a large volume per atom in our tests, it missed measured formation enthalpies by 0.06 eV per atom and volumes by 1.7% on average. Its competing phases and elements may have used any of our builds. Put on one zero, their energies agreed within 0.13 meV per atom in nine of ten, but about one magnetic run in fifty ended in another state."}}, "run_times": {"relaxation_and_ground_state": ["The learned potential PET-MAD, first guess at the structure, which DFT may not use (32 atoms): 15 s on 4 vCPUs (AMD EPYC).", "r²SCAN+rVV10 single point, 3 runs (32 atoms): from 12 s (12 k-points) to 24 s (12 k-points, spin-polarised) on 16 vCPUs, summing to 57 s.", "r²SCAN+rVV10 relaxation (32 atoms, 24 k-points, 7 steps): 55 s on 16 vCPUs (Intel Xeon).", "r²SCAN+rVV10 single point with band energies, 3 runs (32 atoms, 24 k-points): from 33 s (bands at 10 k-points) to 2.9 min (bands at 53 k-points) on 16 vCPUs, summing to 4.4 min.", "r²SCAN+rVV10+SOC single point with band energies (32 atoms, 12 k-points, bands at 11 k-points): 36 s on 16 vCPUs (AMD EPYC).", "Together these used 1.8 vCPU-hours."]}}